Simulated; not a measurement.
{"formula": "Fe2Ni", "space_group": "P-3m1", "property": "optical response and colour of a metal", "method": {"name": "r²SCAN", "program": "dft", "known_error": "In our tests on 21 metals, its reflectance near 633 nm missed the measured one by 4 percentage points in the median, but by 19 to 28 in copper, TiN and AuAl₂, and in an earlier test by 38 in VN."}, "notes": ["The spectrum is that of independent particles, without local fields or spin–orbit coupling. The free electrons' damping isn't calculated, but taken as 0.1 eV. The transitions between bands are smeared by 0.1 eV, and their lifetimes, which would smooth peaks and dips, are left out.", "A reflectance is a flat surface's at normal incidence, and the colour is that of its mirror reflection in daylight. They and ε are means over polarisations. The film is free-standing and has that mean ε, and the sunlight is AM1.5G. The sphere is far smaller than the wavelength, and a value for a range is a mean over photon energy.", "These are the figures of the magnetic order that is given, and can change much with that order. The plasma energy and colour can be far off if the moments are false.", "The lowest plasmon is taken as the first energy at which ε₁ rises through zero with an ε₂ under 2, or under 5 if that zero is sharp. The strongest peak of energy loss can lie far higher. Over 8 eV ε₁ often grazes zero, so the plasmon can be many eV wide, and another zero could have counted. Its energy hasn't been tested against measurement.", "The remaining notes are on the crystal's structure and ground state.", "r²SCAN puts the magnetic metals Cr, Fe and Co too low in energy beside many of their compounds, so one that has been made can seem unstable, most of all where that element is among its competing phases.", "r²SCAN can give a metal moments that are too large, or that the real one lacks, and can choose the wrong order."], "values": {"unscreened_plasma_energy_of_free_electrons_eV": 6.8, "least_unscreened_plasma_energy_over_polarisations_eV": 6.31, "polarisation_of_plasmon_and_onset": "across c", "lowest_plasmon_eV": 11.57, "interband_onset_eV": null, "reflectance_percent": {"450 nm": 57, "550 nm": 57, "633 nm": 62, "650 nm": 63}, "permittivity_at_633_nm": {"ε1": -7.3, "ε2": 21}, "interband_ε2": {"0.5 eV": 33, "0.75 eV": 23, "1 eV": 17, "1.25 eV": 19, "1.5 eV": 26, "2 eV": 20, "3 eV": 15, "5 eV": 6.2}, "plasmonic_quality_−ε1/ε2_at_633_nm": 0.35, "colour_CIELAB": {"L*": 81, "a*": 1, "b*": 1, "C*": 2}, "sunlight_absorbed_by_an_opaque_piece_percent": 34, "daylight_through_a_10_nm_film_percent": 22, "width_of_hyperbolic_range_eV": 0.0, "absorption_of_a_small_sphere_in_water_um2_per_um3": {"400 to 700 nm": 15, "700 to 1350 nm": 5.0}, "mean_interband_ε2_from_800_to_2500_nm": 22}, "structure": {"cell": {"a": 2.538, "c": 6.198}, "sites": [["Fe", "2d", "1/3", "2/3", 0.3278], ["Ni", "1a", 0, 0, 0]], "relaxed_in": "r²SCAN", "starting_structure": "a calculated one from the Materials Project"}, "ground_state": {"method": "r²SCAN", "program": "dft", "energy_above_hull_meV_per_atom": 103, "magnetic_order": "ferromagnetic"}, "notes_on_the_results": {"notes": ["The free electrons' plasma energy is 6.80 eV (7.0 across c and 6.3 along c). The plasmon is given for light polarised across c, where the crystal conducts best. That polarisation's ε₁ first rises through zero at 7.12 eV, but with an ε₂ of 3.0 that is too damped to count as a plasmon. With such a loss a zero counts only if its width is under a fifth of its energy, and this one's width is 1.55 eV. The lowest zero that is sharp, or has little loss, is the plasmon at 11.57 eV.", "Up to 8 eV, the mean ε₂ of the transitions between bands has local peaks of 27 at 1.6 eV and 4.9 at 7.6 eV. For light polarised across c, the ε₂ of the transitions between bands is already over 1 at 0.3 eV, the lowest energy that is looked at, so no onset is given. A clear window, in which it stays under 1 just above the plasmon, is looked for only where the plasmon lies under 5 eV.", "At 633 nm, depending on the polarisation, it reflects 61% across c and 64% along c, a contrast of 2 points by the unrounded values.", "The absorption of a small sphere of it in water has no strong, clear peak between 0.5 and 5 eV, but rises to 86 μm² per μm³ by 5 eV. The sphere's plasmon needs ε₁ near −3.5 and a small ε₂.", "The remaining notes are on the crystal's structure and ground state.", "Another structure of this formula, one from Alexandria in space group Cmcm, lies 65 meV per atom below the crystal."]}, "run_times": {"this_property": ["r²SCAN single point with independent-particle optics (3 atoms, 6,561 k-points, 58 bands, k·p interpolation between the k-points, spin-polarised): 3.8 min on 4 vCPUs (Intel Xeon)."]}}